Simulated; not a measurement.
{"formula": "Cs3OCl", "space_group": "Pnma", "property": "dielectric response", "method": {"name": "r²SCAN perturbation theory for the field, and r²SCAN+rVV10 finite displacements for the vibrations, at 0 K", "program": "dft", "known_error": "In our tests against measurements, in r²SCAN, electronic permittivities of main-group and closed-shell compounds were typically 4% too high (65 crystals), and static ones under 20 were 4% off (85, mostly measured at room temperature)."}, "notes": ["The indices and the reflectance, at normal incidence, hold well below the gap and above the vibrations, and the polarisability is by Clausius and Mossotti's relation. A single permittivity is a mean over directions, and the single index and the reflectance follow from the mean electronic permittivity. The principal indices are listed lowest first, and the birefringence is their spread.", "Tensors have x along a and y in the plane of a and b, and a Born tensor is that of the atom at its site's listed position, with a row for each direction of the field. An element's sites are numbered in the structure's order.", "The listed frequencies are harmonic, at Γ and transverse, with each degenerate set given once. Stability away from Γ wasn't calculated.", "The remaining notes are on the crystal's structure and ground state.", "The gap in r²SCAN+rVV10 is typically 20 to 30% too narrow, by our tests."], "caution": "The crystal's structure or ground state is in some doubt; see the notes after the results.", "values": {"static_permittivity": 9.22, "electronic_permittivity": 3.21, "ionic_permittivity": 6.01, "refractive_index": 1.79, "principal_refractive_indices": [1.778, 1.79, 1.811], "birefringence": 0.033, "reflectance_below_the_gap": 0.081, "electronic_polarisability_Å3_per_formula_unit": 16.9, "static_permittivity_tensor": [[8.92, 0, 0], [0, 10.8, 0], [0, 0, 7.96]], "electronic_permittivity_tensor": [[3.16, 0, 0], [0, 3.2, 0], [0, 0, 3.28]], "born_charges_e": [{"site": "Cs1", "mean": 1.26, "tensor": [[1.25, 0, -0.1], [0, 1.3, 0], [-0.12, 0, 1.22]]}, {"site": "Cs2", "mean": 1.31, "tensor": [[1.2, 0, -0.25], [0, 1.61, 0], [-0.22, 0, 1.11]]}, {"site": "Cs3", "mean": 1.3, "tensor": [[1.25, 0, -0.27], [0, 0.98, 0], [-0.25, 0, 1.66]]}, {"site": "O", "mean": -2.53, "tensor": [[-2.31, 0, 0.29], [0, -2.68, 0], [0.28, 0, -2.61]]}, {"site": "Cl", "mean": -1.33, "tensor": [[-1.4, 0, -0.04], [0, -1.2, 0], [0.09, 0, -1.38]]}], "infrared_active_frequencies_cm-1": [22, 39, 41, 42, 44, 52, 56, 63, 74, 77, 93, 94, 101, 106, 108, 116, 119, 155, 209, 226, 254, 318], "permittivity_that_each_adds": [0.03, 0.17, 0.0, 0.1, 0.09, 0.01, 0.01, 0.09, 0.0, 0.0, 0.03, 0.01, 0.61, 0.34, 0.73, 0.05, 0.42, 1.92, 0.73, 0.12, 0.56, 0.0], "other_optical_frequencies_cm-1": [23, 29, 30, 35, 37, 48, 49, 52, 53, 53, 53, 54, 54, 54, 60, 62, 62, 78, 81, 92, 97, 97, 98, 102, 106, 106, 113, 133, 154, 155, 156, 232, 235, 261, 290], "highest_polar_longitudinal_frequency_cm-1": 325}, "structure": {"cell": {"a": 9.389, "b": 4.379, "c": 16.178}, "sites": [["Cs", "4c", 0.0301, 0.25, 0.1006], ["Cs", "4c", 0.1714, 0.25, 0.5007], ["Cs", "4c", 0.2875, 0.25, 0.7894], ["O", "4c", 0.1639, 0.25, 0.9377], ["Cl", "4c", 0.4237, 0.25, 0.1708]], "relaxed_in": "r²SCAN+rVV10", "starting_structure": "a measured one from the Crystallography Open Database"}, "ground_state": {"method": "r²SCAN+rVV10", "program": "dft", "energy_above_hull_meV_per_atom": 0, "magnetic_order": "none"}, "notes_on_the_results": {"notes": ["Of the 6.01 that the ions add to the mean permittivity, 1.92 comes from the vibration at 155 cm⁻¹ (kinetic energy 94% O), 0.73 from that at 108 cm⁻¹ (72% Cl and 27% Cs) and 0.73 from that at 209 cm⁻¹ (93% O). The lowest vibration that adds 0.1 or more is at 39 cm⁻¹ (92% Cs), and adds 0.17. The polar vibrations' mean frequency, weighted by what each adds and taken over inverse squares, is 105 cm⁻¹. That leaves out those under 39 cm⁻¹, which together add only 0.03.", "The lowest optical vibration's kinetic energy is 94% Cs, and the highest one's 94% O.", "The structure's symmetry forbids piezoelectricity.", "The remaining notes are on the crystal's structure and ground state.", "Learned potentials relaxed some other structures of this formula and put them higher, and DFT didn't calculate them, so one may still be lower."]}, "run_times": {"this_property": ["r²SCAN+rVV10 finite-difference Γ-point phonons with their ground state (20 atoms, 30 k-points): 2.0 min on 16 vCPUs (AMD EPYC).", "r²SCAN DFPT permittivity and Born charges with their ground state (20 atoms, 30 k-points, further k-points of its own for the field's response): 36 s on 16 vCPUs (AMD EPYC).", "Together these used 42 vCPU-minutes."]}}